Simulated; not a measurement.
{"formula": "Zr2Ta3Ir", "space_group": "P6_3/mmc", "property": "surface energy and work function", "of": {"face": "(1 0 -1 1)", "termination": "half a plane of Ir, with Ta at 0.37 Å beneath it as cut"}, "method": {"name": "r²SCAN on a slab", "program": "dft", "known_error": "In our r²SCAN tests, work functions were 0.2 eV too low on average and up to 0.7 (37 faces of 16 crystals), and five elements' mean surface energies within 21% of measurement; compounds' are untested."}, "notes": ["The surface stress is rough: in our test on one face of a metal, it went from 0.8 to 1.9 N/m with the mesh and the thickness.", "The cut leaves half of one plane on each side, and a face that ends in a whole plane can have very different values.", "The cut breaks 21.8 Zr–Ta (3.24 Å), 9.1 Ta–Ir (2.70 Å), 9.1 Zr–Ir (3.25 Å), 9.1 Zr–Zr (3.31 to 3.37 Å) and 7.3 Ta–Ta (2.81 Å) bonds per nm², for the two new faces together.", "The slab is bare and stoichiometric. A learned potential (PET-OMat) chose its cut and starting positions, from which r²SCAN relaxed it. A reconstruction may have been missed, and no other thickness was tried.", "The values leave out spin–orbit coupling."], "values": {"surface_energy_J_per_m2": 2.65, "work_function_eV": 3.59, "tensile_surface_stress_averaged_over_directions_N_per_m": 2.5, "outer_atoms_move_out_from_slab_middle_A": {"Ir": -0.58}}, "structure": {"cell": {"a": 5.564, "c": 8.651}, "sites": [["Zr", "4f", "1/3", "2/3", 0.0587], ["Ta", "6h", 0.8315, 0.663, 0.25], ["Ir", "2a", 0, 0, 0]], "relaxed_in": "r²SCAN", "starting_structure": "a guess, made by putting other elements into another crystal's structure, and relaxing or resizing it with learned potentials", "slab": {"atoms": 72, "thickness_A": 12.6, "surface_cell": {"a": 10.29, "b": 11.13, "gamma": 105.7}}}, "ground_state": {"method": "r²SCAN", "program": "dft", "energy_above_hull_meV_per_atom": 0, "magnetic_order": "none"}, "notes_on_the_results": {"notes": ["Another cut of this face gives 2.7 J/m², as the mean of its two sides."]}, "run_times": {"this_property": ["The learned potential PET-OMat, first guess at the structure, which DFT may not use (12 atoms): 12 s on 4 vCPUs (AMD EPYC).", "The learned potential PET-OMat, screening and relaxations of candidate slabs, 4 runs (at most 112 atoms): from 41 s to 2.6 min (both of those: 1 face) on 16 vCPUs, summing to 6.3 min.", "r²SCAN relaxation in a fixed cell, 7 runs (cell with vacuum): from 34 s (24 atoms, 49 k-points, 6 steps) to 7.3 min (72 atoms, 16 k-points, 8 steps) on 16 vCPUs (Intel Xeon), summing to 20 min.", "r²SCAN single point, 12 runs: from 30 s (12 atoms, 980 k-points) to 3.7 min (36 atoms, 60 k-points, cell with vacuum) on 16 vCPUs (Intel Xeon), summing to 24 min.", "r²SCAN single point (12 atoms, 800 k-points): 31 s on 4 vCPUs (Intel Xeon).", "Together these used 13 vCPU-hours.", "These runs were for 7 cuts of its faces together."]}}